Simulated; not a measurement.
{"property": "binding energies and charge levels of a defect pair", "host": "wurtzite AlN", "formula": "AlN", "space_group": "P6_3mc", "defect": "Ga on a site of Al next to Zr on a site of Al", "symbol": "Ga_Al–Zr_Al", "method": "The defects' values and the gaps are calculated by DFT, and not measured. The main ones are the hybrid HSE06's, with PBE0's and r²SCAN's beside them where those were obtained. The program is the DFT code, a plane-wave PAW code, at 420 eV, with one mean-value k-point in each supercell. In every functional the cell is held at r²SCAN's lattice, and the host's sites and the distances between them are r²SCAN's. At each charge r²SCAN relaxed many starts in the small cell (sites, bonds made or broken, spins and random moves), and the best of those in the main cell. HSE06 then relaxed the best few at the charges that might be stable, with further starts where a carrier might settle on one atom. PBE0, whose gap is wider, relaxed HSE06's lowest states again. Charged cells have Kumagai and Oba's correction (Phys. Rev. B 89, 195205), by our own code, with the static permittivity. Band edges are the perfect crystal's in the same functional, a hybrid's from a coarse mesh plus r²SCAN's change to a fine one, and they aren't shifted to the measured gap. As a check of the size, r²SCAN's lowest structures were relaxed again in the large cell. There is no spin–orbit coupling, dispersion term or vibrational energy. Each run's spin is collinear and fixed. Open shells with no net spin were tried only on dangling bonds in a covalent crystal, or where some moments had turned over by themselves. Holes on separate anions were mostly tried only with parallel spins, so their net spin is undecided.", "known_error": "Against 60 measured levels of pairs, most of them in Si and none a deep one in an oxide, this method's HSE06 missed by 0.09 eV on average and by at most 0.42, so close levels or spins may be in the wrong order, and 14 of the 60 came out metastable or at or beyond a band's edge. Against 18 measured binding energies HSE06 missed by 0.21 eV on average and by at most 0.74, nearly always binding too strongly. Other functionals' values weren't checked against measurements. Levels in wide-gap oxides and nitrides are probably less sure, since they move with the share of exact exchange. The large cell moved about 95% of r²SCAN's levels and bindings by 0.09 eV or less, though it tends to move a layered host's further. Searching 61 defects again, with three times the random moves, found a lower state in HSE06 for 5 of them, by 0.2 to 0.5 eV, and at 7 of 183 stable charges.", "definitions": "The two parts are nearest neighbours of their kinds of site, and an interstitial lies beside its partner or on an atom beside it. A binding energy is the separate parts' energy less the pair's, so it's positive where they attract. At a fixed charge the parts share it in the cheapest way that their counted states allow, which may leave a hole (h⁺) or an electron (e⁻) to the crystal. At a given Fermi level each has its own stable charge, and electrons come and go at that level. A neutral defect is the lowest of its neutral state and its charged ones with their carriers given to the crystal, at the band's edge or self-trapped. Each charge has the lowest sites, shape and spin that were found for it, so a level may join states on unlike sites. Levels are thermodynamic. Stable charges, structures and unlabelled values are HSE06's. A level at or just beyond an edge is of a localised state, and may lie inside the real gap, above all where HSE06's is too narrow. Another functional's values are for the same charges, from its own valence band, and may lie outside its own gap. They're left out where no such state was obtained in it, or its lowest isn't counted. A state isn't counted if a carrier has over 30% of its weight spread on the far half of the atoms, so shallow, hydrogen-like levels are missing, and such a donor or acceptor shows as charged across the gap. Nor is one in which the host breaks down at an extreme charge, by joining its anions with more holes than the parts bring or by further atoms leaving their sites, though most that have a milder charge's shape do count, as do most pairs with v_O at +2. Such states weren't searched in full. A state's energy is its cell's less the perfect cell's, with its electrons exchanged at the valence band's top and no reservoir for its atoms. Its nearest atoms are in Å from its middle. An atom's moment is the spin in its share of the cell, which can be a neighbour's dangling bond's. A small v is a vacancy.", "notes_with_values_in_HSE06_unless_they_name_another_method": ["Some of these results are doubtful; see the notes after them."], "band_gap_eV": {"HSE06": 5.6, "PBE0": 6.32, "r2SCAN": 4.88}, "binding_energies": {"at_fixed_charge": [{"reaction": "Ga_Al(0) + Zr_Al(+1) → Ga_Al–Zr_Al(+1)", "binding_eV": {"HSE06": 0.02, "PBE0": 0.02, "r2SCAN": 0.02, "r2SCAN_in_the_large_cell": 0.02}}, {"reaction": "Ga_Al(0) + Zr_Al(0) → Ga_Al–Zr_Al(0)", "binding_eV": {"HSE06": -0.01, "PBE0": -0.01, "r2SCAN": 0.0, "r2SCAN_in_the_large_cell": 0.0}}, {"reaction": "Ga_Al(0) + Zr_Al(-1) → Ga_Al–Zr_Al(-1)", "binding_eV": {"HSE06": -0.04, "PBE0": -0.04, "r2SCAN": 0.02, "r2SCAN_in_the_large_cell": 0.0}}], "by_fermi_level_in_HSE06": [{"fermi_level": "the valence band's top", "reaction": "Ga_Al(0) + Zr_Al(+1) → Ga_Al–Zr_Al(+1)", "binding_eV": {"HSE06": 0.02}}, {"fermi_level": "mid-gap", "reaction": "Ga_Al(0) + Zr_Al(+1) → Ga_Al–Zr_Al(+1)", "binding_eV": {"HSE06": 0.02}}, {"fermi_level": "the conduction band's bottom", "reaction": "Ga_Al(0) + Zr_Al(-1) → Ga_Al–Zr_Al(-1)", "binding_eV": {"HSE06": -0.04}}], "between_neutral_defects_in_HSE06": {"binding_eV": {"HSE06": -0.01}, "with_their_carriers_in_the_crystal": []}, "further_apart_in_r2SCAN": {"charge": 1, "about": "Some pairings beyond nearest neighbours, on the nearest pair's kinds of site, each relaxed once at its spin, with no search. A negative energy means that it's bound more strongly.", "pairings": [{"sites_apart_Å": 4.37, "energy_above_the_nearest_pair_eV": {"r2SCAN": 0.0}}, {"sites_apart_Å": 4.37, "energy_above_the_nearest_pair_eV": {"r2SCAN": 0.01}}, {"sites_apart_Å": 4.37, "energy_above_the_nearest_pair_eV": {"r2SCAN": 0.02}}]}}, "stable_charges_in_HSE06": [1, 0, -1], "charge_transition_levels": [{"transition": "(+1/0)", "above_valence_band_eV": {"HSE06": 4.62, "PBE0": 5.0, "r2SCAN": 4.09, "r2SCAN_in_the_large_cell": 4.08}, "below_conduction_band_in_HSE06_eV": 0.98}, {"transition": "(0/-1)", "above_valence_band_eV": {"HSE06": 5.28, "PBE0": 5.67, "r2SCAN": 4.63, "r2SCAN_in_the_large_cell": 4.64}, "below_conduction_band_in_HSE06_eV": 0.31}], "parts_alone": {"Ga_Al": {"stable_charges_in_HSE06": [0], "charge_transition_levels": []}, "Zr_Al": {"stable_charges_in_HSE06": [1, 0, -1], "charge_transition_levels": [{"transition": "(+1/0)", "above_valence_band_eV": {"HSE06": 4.59, "PBE0": 4.97, "r2SCAN": 4.07, "r2SCAN_in_the_large_cell": 4.07}, "below_conduction_band_in_HSE06_eV": 1.01}, {"transition": "(0/-1)", "above_valence_band_eV": {"HSE06": 5.25, "PBE0": 5.64, "r2SCAN": 4.66, "r2SCAN_in_the_large_cell": 4.64}, "below_conduction_band_in_HSE06_eV": 0.35}]}}, "states": [{"method": "HSE06", "charge": 1, "stable_for_fermi_levels_eV": [0.0, 4.62], "net_spin_μB": 0, "structure": "One Ga lies on a 4-fold site of Al, with 4 N at 1.93 to 1.97 Å. One Zr lies on a 4-fold site of Al, with 5 N at 2.03 to 2.90 Å. Those two atoms are 3.20 Å apart.", "energy_eV": {"HSE06": -6893.766}, "of_which_Kumagai_Oba_correction_eV": 0.377, "nearest_atoms": ["Ga 0.79 0.46 1.31", "Zr -0.79 -0.46 -1.31", "N 0.76 0.44 3.24", "N 0.76 2.28 0.66", "N 2.35 -0.48 0.66", "N -0.84 -0.48 0.74", "N -2.48 0.52 -1.86", "N -0.79 -2.42 -1.86", "N 0.90 0.52 -1.86"], "next_state_found": {"method": "HSE06", "higher_by_eV": {"HSE06": 0.05}, "net_spin_μB": 0, "structure": "One Ga lies on a 4-fold site of Al, with 4 N at 1.91 to 1.97 Å. One Zr lies on a 4-fold site of Al, with 5 N at 2.02 to 2.93 Å. Those two atoms are 3.09 Å apart."}}, {"method": "HSE06", "charge": 0, "stable_for_fermi_levels_eV": [4.62, 5.28], "net_spin_μB": 1, "structure": "One Ga lies on a 4-fold site of Al, with 4 N at 1.92 to 1.96 Å. One Zr lies on a 4-fold site of Al, with 5 N at 2.06 to 2.72 Å. Those two atoms are 3.32 Å apart. Its largest moments, in μB, are 0.59 on Zr.", "energy_eV": {"HSE06": -6889.15}, "of_which_Kumagai_Oba_correction_eV": 0, "nearest_atoms": ["Ga 0.81 0.47 1.37", "Zr -0.81 -0.47 -1.37", "N -0.78 -0.45 0.83", "N 2.41 -0.45 0.77", "N 0.82 2.32 0.77", "N 0.82 0.48 3.33", "N -2.50 0.63 -1.78", "N -0.70 -2.49 -1.78", "N 1.00 0.58 -1.77"], "next_state_found": {"method": "HSE06", "higher_by_eV": {"HSE06": 0.03}, "net_spin_μB": 1, "structure": "One Ga lies on a 4-fold site of Al, with 4 N at 1.92 to 1.94 Å. One Zr lies on a 4-fold site of Al, with 5 N at 2.03 to 2.76 Å. Those two atoms are 3.12 Å apart. Its largest moments, in μB, are 0.60 on Zr."}}, {"method": "HSE06", "charge": -1, "stable_for_fermi_levels_eV": [5.28, 5.6], "net_spin_μB": 0, "structure": "One Ga lies on a 4-fold site of Al, with 3 N at 2.00 to 2.07 Å. One Zr lies on a 4-fold site of Al, with 4 N at 2.04 to 2.22 Å. Those two atoms are 2.71 Å apart. Of the host's other atoms, these have drawn together: N–Al from 3.08 to 1.95 Å.", "energy_eV": {"HSE06": -6883.865}, "of_which_Kumagai_Oba_correction_eV": 0.002, "nearest_atoms": ["Ga -0.68 -0.40 -1.11", "Zr 0.68 0.40 1.11", "N -2.35 0.47 -1.78", "N -0.78 -2.28 -1.79", "N -1.02 -0.59 1.68", "N 2.46 -0.55 0.68", "N 0.75 2.42 0.68", "N 0.98 0.57 -1.86", "N 0.81 0.47 3.32"], "next_state_found": {"method": "HSE06", "higher_by_eV": {"HSE06": 0.01}, "net_spin_μB": 2, "structure": "One Ga lies on a 4-fold site of Al, with 4 N at 1.88 to 1.95 Å. One Zr lies 0.36 Å from a 4-fold site of Al, with 5 N at 2.12 to 2.66 Å. Those two atoms are 3.21 Å apart. Its largest moments, in μB, are 1.05 on Zr."}}, {"method": "HSE06", "charge": -2, "stable_for_fermi_levels_eV": null, "net_spin_μB": 1, "structure": "One Ga lies 0.33 Å from a 4-fold site of Al, with 4 N at 2.03 to 2.16 Å. One Zr lies 0.32 Å from a 4-fold site of Al, with 5 N at 2.01 to 2.85 Å. Those two atoms are 2.65 Å apart. Its largest moments, in μB, are 0.51 on Zr.", "energy_eV": {"HSE06": -6877.975}, "of_which_Kumagai_Oba_correction_eV": 0.443}, {"method": "HSE06", "charge": -3, "stable_for_fermi_levels_eV": null, "net_spin_μB": 2, "structure": "One Zr lies 0.33 Å from a 4-fold site of Al, with 4 N at 2.02 to 2.26 Å and 1 Ga at 2.62 Å. One Ga lies on a 4-fold site of Al, with 4 N at 2.05 to 2.58 Å and 1 Zr at 2.62 Å. Those two atoms are 2.62 Å apart. Of the host's other atoms, these have drawn together: Al–N from 3.08 to 2.09 Å. Its largest moments, in μB, are 0.85 on Zr.", "energy_eV": {"HSE06": -6871.831}, "of_which_Kumagai_Oba_correction_eV": 1.157}], "search": {"charges_tried": [-3, -2, -1, 0, 1, 2, 3], "r2SCAN_relaxations_in_the_small_cell": 376, "r2SCAN_relaxations_in_the_main_cell": 42, "HSE06_relaxations": 16}, "host_crystal": {"lattice": "relaxed in r²SCAN", "primitive_cell_Å": ["3.1066 0.0000 0.0000", "-1.5533 2.6904 0.0000", "0.0000 0.0000 4.9785"], "atoms_Å": ["Al 0.0000 1.7936 0.0010", "Al 1.5533 0.8968 2.4902", "N 0.0000 1.7936 1.9008", "N 1.5533 0.8968 4.3900"], "static_permittivity_in_r2SCAN_xx_yy_zz": [7.7, 7.7, 9.1], "supercells": {"small": {"atoms": 72, "nearest_image_Å": 9.6}, "main": {"atoms": 160, "nearest_image_Å": 12.4, "matrix": [[-4, 0, 0], [1, -2, 2], [2, 5, 0]], "k_point": [0.188, 0.145, 0.25]}, "large": {"atoms": 320, "nearest_image_Å": 15.9}}}, "notes_on_the_results": {"notes_with_values_in_HSE06_unless_they_name_another_method": ["Ga_Al–Zr_Al(-1) has another spin within 0.1 eV, so its spin is undecided.", "Ga_Al–Zr_Al(-2) has a state in which atoms of the host have left their sites, which isn't counted, whether the host or a guest holds the further electrons. It would lie under the more positive charges for a Fermi level above 5.24 eV."]}, "run_times": ["search of many r²SCAN relaxations, four at a time, in the small cell, 10 runs (72 atoms): 432 to 1,247 s each on 16 vCPUs (AMD EPYC, Intel Xeon).", "r²SCAN relaxation, in the main cell, 46 runs: 26 to 408 s each on 8 vCPUs (AMD EPYC, Intel Xeon).", "HSE06 band edges, in the primitive cell (4 atoms): 8 s on 32 vCPUs (AMD EPYC).", "r²SCAN band edges, in the primitive cell, 2 runs (4 atoms): 6 to 10 s each on 32 vCPUs (AMD EPYC).", "HSE06 relaxation, in the main cell, 17 runs: 5 to 16 s each on one H100.", "r²SCAN relaxation, in the large cell: 29 s on 32 vCPUs (AMD EPYC).", "r²SCAN relaxation, in the large cell, 3 runs: 4 to 6 s each on one H100.", "PBE0 relaxation, in the main cell, 4 runs: 4 to 9 s each on one H100.", "PBE0 band edges, in the primitive cell (4 atoms): 9 s on 32 vCPUs (AMD EPYC)."]}